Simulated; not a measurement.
{"formula": "BaMgPdZn", "space_group": "R3m", "property": "relaxed structure and formation energy", "method": {"name": "r²SCAN", "program": "dft", "known_error": "On alloys and other crystals with few anions or none in our tests, it missed measured formation enthalpies by 0.05 eV per atom and volumes by 1.5% on average. Its competing phases and elements may have used any of our builds. Put on one zero, their energies agreed within 0.13 meV per atom in nine of ten, but about one magnetic run in fifty ended in another state."}, "notes": ["A learned potential took the relaxation's first steps, and DFT finished it. No distortion of lower symmetry was looked for, except any that an order of spins or orbitals brings, so the crystal may be unstable against one.", "The hull is built from a list of measured and predicted phases of these elements, in the same method. Most of those were relaxed by a learned potential and then loosely by DFT, which in a few left the potential's cell as it was.", "In our tests the cohesive energies of 22 transition metals missed by 0.4 eV per atom on average, and a compound carries its elements' errors in proportion.", "The states at the Fermi level are averaged over about 0.1 eV.", "Our list of phases has no other structure of this formula, so none was compared."], "values": {"formation_energy_eV_per_atom": -0.439, "energy_above_hull_meV_per_atom": 25, "cohesive_energy_eV_per_atom": 2.77, "band_gap_eV": 0.0, "states_at_fermi_level_per_eV_per_atom": 0.61, "unenhanced_sommerfeld_coefficient_mJ_per_K2_per_mol_of_atoms": 1.44, "density_g_per_cm3": 5.22, "volume_Å3_per_atom": 26.49, "magnetic_order": "none", "dimensions_of_bonding": 3, "is_polar": true, "nearest_neighbours_Å": {"Mg–Pd": 2.68, "Mg–Zn": 2.74, "Ba–Pd": 3.15}, "neighbours": {"Ba": "4 Pd (1 at 3.15 and 3 at 3.69 Å), 4 Zn (1 at 3.27 and 3 at 3.61 Å) and 6 Mg (3 at 3.81 and 3 at 4.01 Å)", "Mg": "3 Pd at 2.68 Å, 3 Zn at 2.74 Å and 6 Ba (3 at 3.81 and 3 at 4.01 Å) [distorted icosahedron]", "Pd": "3 Mg at 2.68 Å, 3 Zn at 2.77 Å and 4 Ba (1 at 3.15 and 3 at 3.69 Å)", "Zn": "3 Mg at 2.74 Å, 3 Pd at 2.77 Å and 4 Ba (1 at 3.27 and 3 at 3.61 Å)"}, "lowest_mixture_of_other_formulas": [{"formula": "Ba2PdZn", "space_group": "R3m", "share_of_atoms": 0.5, "formation_energy_eV_per_atom": -0.456, "structure_is_from": "OQMD"}, {"formula": "Mg2PdZn", "space_group": "Cmcm", "share_of_atoms": 0.5, "formation_energy_eV_per_atom": -0.471, "structure_is_by_analogy": true}], "energy_above_that_mixture_meV_per_atom": 25}, "structure": {"cell": {"a": 4.637, "c": 17.076}, "sites": [["Ba", "3a", 0, 0, 0], ["Mg", "3a", 0, 0, 0.4918], ["Pd", "3a", 0, 0, 0.8156], ["Zn", "3a", 0, 0, 0.1915]], "relaxed_in": "r²SCAN", "before_relaxation": {"source": "a calculated one from the Alexandria database", "space_group": "R3m", "cell": {"a": 4.667, "c": 17.171}, "sites": [["Ba", "3a", 0, 0, 0], ["Mg", "3a", 0, 0, 0.4898], ["Pd", "3a", 0, 0, 0.8133], ["Zn", "3a", 0, 0, 0.1925]]}}, "notes_on_the_results": {"notes": ["The formation energy is relative to bcc Ba, hcp Mg, fcc Pd (ferromagnetic in r²SCAN, unlike the real metal; the moments lower that metal by about 10 meV per Pd atom) and hcp Zn.", "No lower state came from starting with parallel spins."]}, "run_times": {"relaxation_and_ground_state": ["The learned potential PET-MAD, first guess at the structure, which DFT may not use (4 atoms): 14 s on 4 vCPUs (AMD EPYC).", "r²SCAN single point, 4 runs (4 atoms): from 11 s (320 k-points, light settings) to 27 s (108 k-points, spin-polarised) on 4 vCPUs (Intel Xeon), summing to 73 s.", "r²SCAN relaxation (4 atoms, 432 k-points, 5 steps): 49 s on 4 vCPUs (Intel Xeon).", "r²SCAN relaxation (4 atoms, 1,960 k-points, 5 steps): 20 s on 16 vCPUs (Intel Xeon).", "r²SCAN single point with band energies (4 atoms, 500 k-points, bands at 208 k-points): 24 s on 4 vCPUs (Intel Xeon).", "Together these used 16 vCPU-minutes."]}}